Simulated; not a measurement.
{"formula": "Y2RuSnC", "space_group": "P4/mmm", "property": "Mössbauer parameters", "of": {"nucleus": "99Ru"}, "method": {"name": "r²SCAN", "program": "dft", "known_error": "In our tests its isomer shifts missed 11 measured ones by 0.06 mm/s on average, of a range of 1.9."}, "notes": ["The parameters are for atoms at rest. Velocities are for the γ ray of 89.4 keV. The coupling is eQVzz, for the excited level's tabulated quadrupole moment Q of +231 mb (Stone, IAEA, INDC(NDS)-0833, 2021).", "The isomer shift is against Ru metal, from the density at the nucleus by a straight line that is fitted to the measured shifts of 11 sites. Four of those are complex ions, which we calculated in salts of our own choice. We haven't compared this nucleus's calculated couplings with measured ones.", "Spin–orbit coupling is left out, which can move the gradients at and beside Sn. In our tests it moved some heavy elements' by next to nothing, and Bi's in Bi₂Se₃ by over half."], "structure": {"cell": {"a": 4.987, "c": 3.975}, "sites": [["Y", "2e", 0, 0.5, 0.5], ["Ru", "1a", 0, 0, 0], ["Sn", "1c", 0.5, 0.5, 0], ["C", "1b", 0, 0, 0.5]], "relaxed_in": "r²SCAN", "starting_structure": "a calculated one from the Alexandria database"}, "values": {"sites": {"Ru": {"isomer_shift_mm_per_s": -0.25, "quadrupole_coupling_mm_per_s": -1.52, "Vzz_1e21_V_per_m2": -19.6, "asymmetry": 0, "Vzz_axis": "along c (towards a neighbouring C)"}}}, "ground_state": {"method": "r²SCAN", "program": "dft", "energy_above_hull_meV_per_atom": 63, "magnetic_order": "none"}, "notes_on_the_results": {"notes": ["By Löwdin's projections, Ru's d orbitals hold 7.19 electrons, and dxy + dx²−y² − (dxz + dyz)/2 − dz² is +0.64, with z along the axis of Vzz. These counts move charge from anions to cations, so they compare only between sites with like neighbours, and to about 0.03 electron. A positive imbalance makes Vzz more positive, but uneven p orbitals, which aren't counted, often outweigh it."]}, "run_times": {"this_property": ["r²SCAN single point with electric field gradients, 2 runs (5 atoms): 15 s (1,782 k-points) and 27 s (4,056 k-points) on 4 vCPUs (AMD EPYC).", "r²SCAN single point (5 atoms, 882 k-points): 12 s on 4 vCPUs (AMD EPYC).", "Together these used 3.6 vCPU-minutes."]}}